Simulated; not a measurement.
{"formula": "KCaH3", "space_group": "Pnma", "property": "Bader charges", "method": {"name": "r²SCAN, with Bader's analysis of the density", "program": "our DFT code", "known_error": "In our tests on over 100 crystals, our DFT code's and VASP's mean charges of an element differed by 0.01 e in the median, and by about 0.3 e at most, in perchlorates, where our DFT code's match a calculation with all the electrons."}, "notes": ["A Bader charge is not an oxidation state: in a salt it's usually smaller, and in an alloy it also counts how the atoms share the space.", "Our own script averages the atoms' charges, and gives any maximum of the density on a bond between two like atoms of a non-metal or metalloid to those atoms.", "The remaining notes are on the crystal's structure and ground state.", "The gap in r²SCAN is typically 20 to 30% too narrow, by our tests."], "structure": {"cell": {"a": 6.282, "b": 8.884, "c": 6.283}, "sites": [["K", "4c", 0.0151, 0.25, 0.4969], ["Ca", "4a", 0, 0, 0], ["H", "4c", 0.4883, 0.25, 0.5548], ["H", "8d", 0.2231, 0.5287, 0.723]], "relaxed_in": "r²SCAN", "starting_structure": "a calculated one from the Materials Project"}, "values": {"mean_charges_e": {"K": 0.81, "Ca": 1.5, "H": -0.77}, "mean_basin_volumes_Å3": {"K": 22.6, "Ca": 14.4, "H": 16.9}}, "ground_state": {"method": "r²SCAN", "program": "our DFT code", "energy_above_hull_meV_per_atom": 34, "magnetic_order": "none"}, "run_times": {"this_property": ["Our DFT code, r²SCAN single point with Bader charges (20 atoms, 120 k-points): 13 s on 4 vCPUs (Intel Xeon)."]}}